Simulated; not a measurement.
{"series": "Fluorite oxides with 4 Al on cation sites and 2 anion vacancies, in a cell of 32 formula units, as a (001) film at -2% strain", "what_changes": "the host", "about": "These values are gathered from the members' own records, and the series may have further members that aren't given here. A pair of members is compared in the methods that have both. The methods disagree on it if two put it in opposite orders, each by more than any stated margin, and it's otherwise too close to tell if one is within that margin. Signs are counted likewise. A percentage is null where the mean size is within the margin. Agreement between methods doesn't show that they're right.", "quantities": [{"quantity": "the monoclinic (P2₁/c) phase's energy over that of the polar phase in the film's named orientation, in meV per formula unit", "methods_and_checks": ["DFT, from structures that the learned potential PET-MAD proposed. Each semilocal functional has its own relaxations, and any other method is a single point on those of r²SCAN+rVV10. A film is a bulk cell, strained from its own composition's stress-free polar phase. This phase takes its lowest orientation on that plane in r²SCAN+rVV10, while the polar one that it's set against isn't turned. The other methods mostly keep that orientation, which needn't be their lowest. The nearest checks against measurements follow, for r²SCAN+rVV10. The tetragonal phase's energy over the monoclinic's at 0 K, against the heats of that change in hot HfO2 and ZrO2: 28% too high on 2 values (mark 30%); the change is 98% off. This missed our marks. Whether the dopants with which one lab found a high remanent polarisation (Y, La, Sr, Ba, Nd, Sm and Er) favour polar over monoclinic HfO2, at 6.25%, more than those with a low one (Al, Ga, In, Mg, Co and Ni): 42 of 42 pairs go the right way. This met our marks. The order within either group wasn't tested. Which way HfO2's phases move with more Y, Sr, Ba, Mg or Ce, against experiment: 5 of 6 go the right way. This met our marks. The wrong one is Mg's."], "members": [{"member": "Hf0.5Zr0.5O2", "note": "No value, as the polar phase relaxed to a structure nearer to the tetragonal phase."}, {"member": "HfO2", "note": "Its own record lists a doubt. Of two searches for the stress-free polar phase, before any neutral vacancy was added, the less distorted cell was kept, which lay 17% of the way to another phase or variant. The other, at 26%, was 27 meV per formula unit lower in r²SCAN+rVV10.", "r²SCAN+rVV10": -69.5, "r²SCAN": -73.7, "PBEsol": -78.1, "LDA": -74.0, "HSE06": -78.5}, {"member": "ZrO2", "note": "Its own record lists a doubt. The cell that is listed as the polar phase is strongly distorted, and lies 26% of the way to the monoclinic phase.", "r²SCAN": -34.8, "PBEsol": -40.5, "LDA": -28.7, "HSE06": -39.9}]}, {"quantity": "the tetragonal (P4₂/nmc) phase's energy over that of the polar phase in the film's named orientation, in meV per formula unit", "methods_and_checks": ["DFT, from structures that the learned potential PET-MAD proposed. Each semilocal functional has its own relaxations, and any other method is a single point on those of r²SCAN+rVV10. A film is a bulk cell, strained from its own composition's stress-free polar phase. This phase takes its lowest orientation on that plane in r²SCAN+rVV10, while the polar one that it's set against isn't turned. The other methods mostly keep that orientation, which needn't be their lowest. The nearest checks against measurements follow, for r²SCAN+rVV10. The tetragonal phase's energy over the monoclinic's at 0 K, against the heats of that change in hot HfO2 and ZrO2: 28% too high on 2 values (mark 30%); the change is 98% off. This missed our marks. Whether the dopants with which one lab found a high remanent polarisation (Y, La, Sr, Ba, Nd, Sm and Er) favour polar over monoclinic HfO2, at 6.25%, more than those with a low one (Al, Ga, In, Mg, Co and Ni): 42 of 42 pairs go the right way. This met our marks. The order within either group wasn't tested. Which way HfO2's phases move with more Y, Sr, Ba, Mg or Ce, against experiment: 5 of 6 go the right way. This met our marks. The wrong one is Mg's."], "members": [{"member": "Hf0.5Zr0.5O2", "note": "No value, as the polar phase relaxed to a structure nearer to the tetragonal phase."}, {"member": "HfO2", "note": "Its own record lists a doubt. Of two searches for the stress-free polar phase, before any neutral vacancy was added, the less distorted cell was kept, which lay 17% of the way to another phase or variant. The other, at 26%, was 27 meV per formula unit lower in r²SCAN+rVV10. The cell that is listed as tetragonal is so only on average. It has distorted with the cell's own period, and only 33% of the Hf and Zr that could have eight bonds keep them. An undistorted tetragonal phase would lie higher.", "r²SCAN+rVV10": -55.7, "r²SCAN": -53.2, "PBEsol": -53.9, "LDA": -61.7, "HSE06": -72.4}, {"member": "ZrO2", "note": "Its own record lists a doubt. The cell that is listed as the polar phase is strongly distorted, and lies 26% of the way to the monoclinic phase. The cell that is listed as tetragonal is so only on average. It has distorted with the cell's own period, and only 52% of the Hf and Zr that could have eight bonds keep them. An undistorted tetragonal phase would lie higher.", "r²SCAN": -25.6, "PBEsol": -32.2, "LDA": -45.5}]}, {"quantity": "the polar phase's gap, in eV", "methods_and_checks": ["DFT, from structures that the learned potential PET-MAD proposed. Each semilocal functional has its own relaxations, and any other method is a single point on those of r²SCAN+rVV10. A film is a bulk cell, strained from its own composition's stress-free polar phase. The gap counts a defect's level. The nearest checks against measurements follow. The HSE06 gap, against a film of Hf0.5Zr0.5O2: 6% too high on 1 value (mark 10%). This met our marks."], "members": [{"member": "Hf0.5Zr0.5O2", "note": "No value, as the polar phase relaxed to a structure nearer to the tetragonal phase."}, {"member": "HfO2", "note": "Its own record lists a doubt. Of two searches for the stress-free polar phase, before any neutral vacancy was added, the less distorted cell was kept, which lay 17% of the way to another phase or variant. The other, at 26%, was 27 meV per formula unit lower in r²SCAN+rVV10.", "r²SCAN+rVV10": 4.28, "r²SCAN": 4.38, "PBEsol": 3.78, "LDA": 3.7, "HSE06": 5.44}, {"member": "ZrO2", "note": "Its own record lists a doubt. The cell that is listed as the polar phase is strongly distorted, and lies 26% of the way to the monoclinic phase.", "r²SCAN+rVV10": 4.09, "r²SCAN": 4.14, "PBEsol": 3.61, "LDA": 3.67, "HSE06": 5.22}], "agreement": {"margin": 0.03, "all methods": {"on_each_member's_sign": {"agree": 2, "disagree": 0}, "on_each_pair's_order": {"agree": 0, "disagree": 0, "too_close_to_tell": 1}}, "r²SCAN against r²SCAN+rVV10": {"on_each_member's_sign": {"agree": 2, "disagree": 0}, "on_each_pair's_order": {"agree": 1, "disagree": 0}, "mean_difference": 0.075, "mean_absolute_difference_as_percent_of_the_mean_size": 1.8, "mean_absolute_difference_in_changes_between_members_as_percent_of_their_mean_size": 26.3}, "PBEsol against r²SCAN+rVV10": {"on_each_member's_sign": {"agree": 2, "disagree": 0}, "on_each_pair's_order": {"agree": 1, "disagree": 0}, "mean_difference": -0.49, "mean_absolute_difference_as_percent_of_the_mean_size": 11.7, "mean_absolute_difference_in_changes_between_members_as_percent_of_their_mean_size": 10.5}, "LDA against r²SCAN+rVV10": {"on_each_member's_sign": {"agree": 2, "disagree": 0}, "on_each_pair's_order": {"agree": 0, "disagree": 0, "too_close_to_tell": 1}, "mean_difference": -0.5, "mean_absolute_difference_as_percent_of_the_mean_size": 11.9, "mean_absolute_difference_in_changes_between_members_as_percent_of_their_mean_size": 84.2}, "HSE06 against r²SCAN+rVV10": {"on_each_member's_sign": {"agree": 2, "disagree": 0}, "on_each_pair's_order": {"agree": 1, "disagree": 0}, "mean_difference": 1.15, "mean_absolute_difference_as_percent_of_the_mean_size": 27.4, "mean_absolute_difference_in_changes_between_members_as_percent_of_their_mean_size": 15.8}}}]}